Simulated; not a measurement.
{"formula": "BeAl2O4", "space_group": "Pnma", "property": "the band gap in LAK, TASK, mTASK or HLE17, semilocal stand-ins for a hybrid", "method": {"name": "a meta-GGA made for gaps, starting from the crystal as relaxed in r²SCAN", "program": "VASP 6.6.1", "settings": {"functional": "mTASK"}, "run_in": "mTASK", "in_general": "Each meta-GGA is self-consistent on the ground state's structure and magnetic order, without spin–orbit coupling. In our tests against measured gaps, mean errors for s–p semiconductors and wide-gap insulators were: TASK +0.1 and −0.5 eV, mTASK +0.4 and +0.5, LAK −0.2 and −2.4, HLE17 −0.3 and −1.7, and r²SCAN −0.6 and −2.5. All were low for oxides with empty d shells, and TASK averaged −0.7 in oxides and fluorides. VASP gives the levels, and our own scripts find the band edges. Any check in GPAW calls Libxc through a wrapper of our own for LAK and HLE17, and makes some of its PAW files afresh."}, "structure": {"cell": {"a": 9.403, "b": 5.473, "c": 4.422}, "sites": [["Be", "4c", 0.0925, 0.25, 0.4328], ["Al", "4a", 0, 0, 0], ["Al", "4c", 0.2726, 0.25, 0.9949], ["O", "4c", 0.0903, 0.25, 0.7868], ["O", "4c", 0.4333, 0.25, 0.241], ["O", "8d", 0.1632, 0.0157, 0.2568]], "relaxed_in": "r²SCAN", "starting_structure": "a measured one from the Crystallography Open Database"}, "values": {"band_gap_in_mTASK_in_eV": 9.25, "excess_of_the_least_direct_gap_over_the_band_gap_in_mTASK_in_eV": 0}, "notes_on_the_results": {"notes": ["Band gap in mTASK, by VASP, on the structure that r²SCAN gave: 9.25 eV, direct, at Γ.", "Band gap in r²SCAN itself, by our DFT code in the ground state: 7.35 eV, direct, at Γ."]}, "run_times": {"this_calculation": ["VASP, mTASK ground state and band-edge search (28 atoms, 48 k-points): 6.3 min on 16 vCPUs (AMD EPYC)."]}}